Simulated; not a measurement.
{"material": "amorphous Ge₀.₉Ga₀.₁O₁.₉₅ on 4H-SiC", "family": "amorphous insulators on GaN and silicon carbide", "design": {"channel": "4H-SiC", "host": "Ge", "guest": "Ga", "share": 0.1, "nitrogen": 0}, "what": "one periodic stack of amorphous Ge₀.₉Ga₀.₁O₁.₉₅ and 4H-SiC(0001), with two interfaces", "formula": "Ga4C120Ge33H24O84Si120", "method": "Quenched from the melt with the learned potential PET-MAD, and partly relaxed in r²SCAN with the channel's inner planes held. The barriers use this stack's line-up, HSE06 edges for the channel, and dielectric-dependent PBE0 edges for the vibrating glass. The channel is two mirrored halves, whose backs are capped with hydrogen and face each other across a gap.", "check_against_measurements": {"summary": "Barriers for holes were compared with 18 photoemission values from three groups, mostly of simple oxides on GaN. A change of insulator within one group's values was 0.63 eV off, against 1.03 eV for predicting no change, but among the metal oxides alone it was hardly better than predicting no change. Barriers for electrons failed the same check (1.6 eV off, no better than no change), and oxynitrides, the interface's own dipole and the other properties are unchecked.", "properties": {"barrier for holes": {"bar": "missed, with an error in a change of 0.63 eV, where 0.5 was allowed and predicting no change gives 1.03", "least_change_taken_as_resolved": "0.65 eV"}}, "failed": {"barrier for electrons": "an error in a change of 1.63 eV, against a bar of 0.50 and 1.60 for predicting no change"}}, "known_limit": "Against 12 measured cases on GaN and SiC, ten of this method's conduction edges were within about 0.8 eV, as often high as low. MgO's was about 3 eV too low, and that of an oxide of Al and Ti 1.5 eV too high. So a change in the barrier for electrons between insulators was no better than predicting none.", "caveats": ["By our own rule, a cell is partly crystallised if its cations' strongest Bragg peak is over half a perfect crystal's. Glassy ones have 0.15 to 0.4 of it, and some lie between.", "The hybrid's gaps of these glasses can miss those of real films by about 2 eV either way. Silica's is 9.9 eV against a measured 8.9 (Afanas'ev and Stesmans, 2000), and MgO's barriers on GaN are 2.3 eV for holes and 0.1 for electrons, against a measured 1.2 and 2.8 (Supardan and colleagues, 2019)."], "quench_ps": 13.8, "partly_crystallised": false, "strongest_bragg_peak_of_the_cations": 0.199, "barriers_ev": {"electrons": -0.926, "holes": 4.416}, "r2scan_gap_at_one_k_point_ev": 0.416, "largest_force_left_ev_angstrom": 0.292, "structure_from_learned_potential": {"lattice_angstrom": [[9.228, 5.328, 0.0], [-9.228, 5.328, 0.0], [0.0, 0.0, 48.479]], "sites_fractional": [["Si", 0.9972, 0.4975, 0.5674], ["Si", 0.1691, 0.8289, 0.5664], ["Si", 0.0011, 0.9992, 0.5642], ["Si", 0.1663, 0.3323, 0.5664], ["Si", 0.3418, 0.6678, 0.5661], ["Si", 0.3296, 0.1626, 0.5662], ["Si", 0.4974, 0.4971, 0.5631], ["Si", 0.6696, 0.8364, 0.5645], ["Si", 0.5029, 0.0048, 0.5665], ["Si", 0.6673, 0.344, 0.5673], ["Si", 0.8347, 0.6705, 0.5639], ["Si", 0.8343, 0.1664, 0.5653], ["C", 0.1691, 0.6625, 0.5538], ["C", 0.3334, 0.9984, 0.5529], ["C", 0.167, 0.1673, 0.5524], ["C", 0.3318, 0.4987, 0.552], ["C", 0.5029, 0.8374, 0.5525], ["C", 0.4974, 0.3301, 0.5524], ["C", 0.665, 0.6672, 0.5515], ["C", 0.8345, 0.0005, 0.5512], ["C", 0.669, 0.1738, 0.5539], ["C", 0.8351, 0.5026, 0.5524], ["C", 0.0045, 0.834, 0.5521], ["C", 0.0006, 0.3337, 0.5531], ["Si", 0.1669, 0.6655, 0.5142], ["Si", 0.3332, 0.9996, 0.5139], ["Si", 0.1669, 0.1671, 0.5136], ["Si", 0.3324, 0.4996, 0.5133], ["Si", 0.5003, 0.8343, 0.5136], ["Si", 0.4995, 0.3321, 0.5135], ["Si", 0.6663, 0.667, 0.513], ["Si", 0.8334, 0.0001, 0.513], ["Si", 0.6671, 0.1685, 0.5142], ["Si", 0.8337, 0.4999, 0.5137], ["Si", 0.0013, 0.8335, 0.5134], ["Si", 0.0002, 0.3336, 0.514], ["C", 0.1667, 0.5, 0.5005], ["C", 0.3333, 0.8333, 0.5005], ["C", 0.1667, 1.0, 0.5005], ["C", 0.3333, 0.3333, 0.5005], ["C", 0.5, 0.6667, 0.5005], ["C", 0.5, 0.1667, 0.5005], ["C", 0.6667, 0.5, 0.5005], ["C", 0.8333, 0.8333, 0.5005], ["C", 0.6667, 1.0, 0.5005], ["C", 0.8333, 0.3333, 0.5005], ["C", 0.0, 0.6667, 0.5005], ["C", 0.0, 0.1667, 0.5005], ["Si", 0.1667, 0.5, 0.4614], ["Si", 0.3333, 0.8333, 0.4614], ["Si", 0.1667, 1.0, 0.4614], ["Si", 0.3333, 0.3333, 0.4614], ["Si", 0.5, 0.6667, 0.4614], ["Si", 0.5, 0.1667, 0.4614], ["Si", 0.6667, 0.5, 0.4614], ["Si", 0.8333, 0.8333, 0.4614], ["Si", 0.6667, 1.0, 0.4614], ["Si", 0.8333, 0.3333, 0.4614], ["Si", 0.0, 0.6667, 0.4614], ["Si", 0.0, 0.1667, 0.4614], ["C", 0.1667, 0.6667, 0.4484], ["C", 0.3333, 0.0, 0.4484], ["C", 0.1667, 0.1667, 0.4484], ["C", 0.3333, 0.5, 0.4484], ["C", 0.5, 0.8333, 0.4484], ["C", 0.5, 0.3333, 0.4484], ["C", 0.6667, 0.6667, 0.4484], ["C", 0.8333, 0.0, 0.4484], ["C", 0.6667, 0.1667, 0.4484], ["C", 0.8333, 0.5, 0.4484], ["C", 0.0, 0.8333, 0.4484], ["C", 0.0, 0.3333, 0.4484], ["Si", 0.1667, 0.6667, 0.4095], ["Si", 0.3333, 0.0, 0.4095], ["Si", 0.1667, 0.1667, 0.4095], ["Si", 0.3333, 0.5, 0.4095], ["Si", 0.5, 0.8333, 0.4095], ["Si", 0.5, 0.3333, 0.4095], ["Si", 0.6667, 0.6667, 0.4095], ["Si", 0.8333, 0.0, 0.4095], ["Si", 0.6667, 0.1667, 0.4095], ["Si", 0.8333, 0.5, 0.4095], ["Si", 0.0, 0.8333, 0.4095], ["Si", 0.0, 0.3333, 0.4095], ["C", 1.0, 0.5, 0.3966], ["C", 0.1667, 0.8333, 0.3966], ["C", 0.0, 0.0, 0.3966], ["C", 0.1667, 0.3333, 0.3966], ["C", 0.3333, 0.6667, 0.3966], ["C", 0.3333, 0.1667, 0.3966], ["C", 0.5, 0.5, 0.3966], ["C", 0.6667, 0.8333, 0.3966], ["C", 0.5, 1.0, 0.3966], ["C", 0.6667, 0.3333, 0.3966], ["C", 0.8333, 0.6667, 0.3966], ["C", 0.8333, 0.1667, 0.3966], ["Si", 1.0, 0.5, 0.3575], ["Si", 0.1667, 0.8333, 0.3575], ["Si", 0.0, 0.0, 0.3575], ["Si", 0.1667, 0.3333, 0.3575], ["Si", 0.3333, 0.6667, 0.3575], ["Si", 0.3333, 0.1667, 0.3575], ["Si", 0.5, 0.5, 0.3575], ["Si", 0.6667, 0.8333, 0.3575], ["Si", 0.5, 1.0, 0.3575], ["Si", 0.6667, 0.3333, 0.3575], ["Si", 0.8333, 0.6667, 0.3575], ["Si", 0.8333, 0.1667, 0.3575], ["C", 0.1667, 0.6667, 0.3445], ["C", 0.3333, 0.0, 0.3445], ["C", 0.1667, 0.1667, 0.3445], ["C", 0.3333, 0.5, 0.3445], ["C", 0.5, 0.8333, 0.3445], ["C", 0.5, 0.3333, 0.3445], ["C", 0.6667, 0.6667, 0.3445], ["C", 0.8333, 0.0, 0.3445], ["C", 0.6667, 0.1667, 0.3445], ["C", 0.8333, 0.5, 0.3445], ["C", 0.0, 0.8333, 0.3445], ["C", 0.0, 0.3333, 0.3445], ["H", 0.1667, 0.6667, 0.3225], ["H", 0.3333, 0.0, 0.3225], ["H", 0.1667, 0.1667, 0.3225], ["H", 0.3333, 0.5, 0.3225], ["H", 0.5, 0.8333, 0.3225], ["H", 0.5, 0.3333, 0.3225], ["H", 0.6667, 0.6667, 0.3225], ["H", 0.8333, 0.0, 0.3225], ["H", 0.6667, 0.1667, 0.3225], ["H", 0.8333, 0.5, 0.3225], ["H", 0.0, 0.8333, 0.3225], ["H", 0.0, 0.3333, 0.3225], ["Si", 0.0032, 0.5049, 0.9995], ["Si", 0.1697, 0.8378, 0.0013], ["Si", 0.9955, 0.9966, 0.9997], ["Si", 0.1717, 0.3377, 0.9997], ["Si", 0.3315, 0.6665, 0.0008], ["Si", 0.3349, 0.17, 0.0006], ["Si", 0.4941, 0.5026, 0.9988], ["Si", 0.6649, 0.8391, 0.9999], ["Si", 0.4998, 0.0031, 0.0014], ["Si", 0.6667, 0.3408, 0.9992], ["Si", 0.8374, 0.6712, 0.0016], ["Si", 0.8325, 0.1684, 0.9997], ["C", 0.1669, 0.6699, 0.0135], ["C", 0.3351, 0.0038, 0.0143], ["C", 0.1642, 0.1655, 0.012], ["C", 0.3331, 0.5028, 0.0144], ["C", 0.4993, 0.8358, 0.0131], ["C", 0.4997, 0.3383, 0.0127], ["C", 0.6667, 0.6706, 0.0116], ["C", 0.8322, 0.0022, 0.0131], ["C", 0.6671, 0.1718, 0.0124], ["C", 0.835, 0.5031, 0.013], ["C", 0.002, 0.8361, 0.0138], ["C", 0.0004, 0.3352, 0.0118], ["Si", 0.1665, 0.6668, 0.0521], ["Si", 0.3337, 0.0007, 0.0525], ["Si", 0.1661, 0.1664, 0.0514], ["Si", 0.3333, 0.5002, 0.0523], ["Si", 0.5, 0.8336, 0.0521], ["Si", 0.4999, 0.3345, 0.0516], ["Si", 0.6661, 0.6672, 0.0514], ["Si", 0.8333, 0.0005, 0.0519], ["Si", 0.6668, 0.1679, 0.0517], ["Si", 0.8336, 0.5003, 0.0519], ["Si", 0.0005, 0.8339, 0.0524], ["Si", 0.0002, 0.3337, 0.0513], ["C", 0.1667, 0.5, 0.0648], ["C", 0.3333, 0.8333, 0.0648], ["C", 0.1667, 1.0, 0.0648], ["C", 0.3333, 0.3333, 0.0648], ["C", 0.5, 0.6667, 0.0648], ["C", 0.5, 0.1667, 0.0648], ["C", 0.6667, 0.5, 0.0648], ["C", 0.8333, 0.8333, 0.0648], ["C", 0.6667, 1.0, 0.0648], ["C", 0.8333, 0.3333, 0.0648], ["C", 0.0, 0.6667, 0.0648], ["C", 0.0, 0.1667, 0.0648], ["Si", 0.1667, 0.5, 0.1039], ["Si", 0.3333, 0.8333, 0.1039], ["Si", 0.1667, 1.0, 0.1039], ["Si", 0.3333, 0.3333, 0.1039], ["Si", 0.5, 0.6667, 0.1039], ["Si", 0.5, 0.1667, 0.1039], ["Si", 0.6667, 0.5, 0.1039], ["Si", 0.8333, 0.8333, 0.1039], ["Si", 0.6667, 1.0, 0.1039], ["Si", 0.8333, 0.3333, 0.1039], ["Si", 0.0, 0.6667, 0.1039], ["Si", 0.0, 0.1667, 0.1039], ["C", 0.1667, 0.6667, 0.1169], ["C", 0.3333, 0.0, 0.1169], ["C", 0.1667, 0.1667, 0.1169], ["C", 0.3333, 0.5, 0.1169], ["C", 0.5, 0.8333, 0.1169], ["C", 0.5, 0.3333, 0.1169], ["C", 0.6667, 0.6667, 0.1169], ["C", 0.8333, 0.0, 0.1169], ["C", 0.6667, 0.1667, 0.1169], ["C", 0.8333, 0.5, 0.1169], ["C", 0.0, 0.8333, 0.1169], ["C", 0.0, 0.3333, 0.1169], ["Si", 0.1667, 0.6667, 0.1558], ["Si", 0.3333, 0.0, 0.1558], ["Si", 0.1667, 0.1667, 0.1558], ["Si", 0.3333, 0.5, 0.1558], ["Si", 0.5, 0.8333, 0.1558], ["Si", 0.5, 0.3333, 0.1558], ["Si", 0.6667, 0.6667, 0.1558], ["Si", 0.8333, 0.0, 0.1558], ["Si", 0.6667, 0.1667, 0.1558], ["Si", 0.8333, 0.5, 0.1558], ["Si", 0.0, 0.8333, 0.1558], ["Si", 0.0, 0.3333, 0.1558], ["C", 1.0, 0.5, 0.1687], ["C", 0.1667, 0.8333, 0.1687], ["C", 0.0, 0.0, 0.1687], ["C", 0.1667, 0.3333, 0.1687], ["C", 0.3333, 0.6667, 0.1687], ["C", 0.3333, 0.1667, 0.1687], ["C", 0.5, 0.5, 0.1687], ["C", 0.6667, 0.8333, 0.1687], ["C", 0.5, 1.0, 0.1687], ["C", 0.6667, 0.3333, 0.1687], ["C", 0.8333, 0.6667, 0.1687], ["C", 0.8333, 0.1667, 0.1687], ["Si", 1.0, 0.5, 0.2077], ["Si", 0.1667, 0.8333, 0.2077], ["Si", 0.0, 0.0, 0.2077], ["Si", 0.1667, 0.3333, 0.2077], ["Si", 0.3333, 0.6667, 0.2077], ["Si", 0.3333, 0.1667, 0.2077], ["Si", 0.5, 0.5, 0.2077], ["Si", 0.6667, 0.8333, 0.2077], ["Si", 0.5, 1.0, 0.2077], ["Si", 0.6667, 0.3333, 0.2077], ["Si", 0.8333, 0.6667, 0.2077], ["Si", 0.8333, 0.1667, 0.2077], ["C", 0.1667, 0.6667, 0.2208], ["C", 0.3333, 0.0, 0.2208], ["C", 0.1667, 0.1667, 0.2208], ["C", 0.3333, 0.5, 0.2208], ["C", 0.5, 0.8333, 0.2208], ["C", 0.5, 0.3333, 0.2208], ["C", 0.6667, 0.6667, 0.2208], ["C", 0.8333, 0.0, 0.2208], ["C", 0.6667, 0.1667, 0.2208], ["C", 0.8333, 0.5, 0.2208], ["C", 0.0, 0.8333, 0.2208], ["C", 0.0, 0.3333, 0.2208], ["H", 0.1667, 0.6667, 0.2428], ["H", 0.3333, 0.0, 0.2428], ["H", 0.1667, 0.1667, 0.2428], ["H", 0.3333, 0.5, 0.2428], ["H", 0.5, 0.8333, 0.2428], ["H", 0.5, 0.3333, 0.2428], ["H", 0.6667, 0.6667, 0.2428], ["H", 0.8333, 0.0, 0.2428], ["H", 0.6667, 0.1667, 0.2428], ["H", 0.8333, 0.5, 0.2428], ["H", 0.0, 0.8333, 0.2428], ["H", 0.0, 0.3333, 0.2428], ["O", 0.4832, 0.4089, 0.8969], ["O", 0.9823, 0.484, 0.6007], ["Ge", 0.9139, 0.0708, 0.8929], ["O", 0.8427, 0.6272, 0.7666], ["O", 0.0938, 0.6229, 0.6497], ["Ge", 0.8444, 0.1764, 0.657], ["Ge", 0.8874, 0.2456, 0.7967], ["O", 0.7183, 0.6401, 0.9271], ["O", 0.2728, 0.2225, 0.7669], ["O", 0.5447, 0.1976, 0.7522], ["Ge", 0.7107, 0.0125, 0.944], ["O", 0.9037, 0.0507, 0.6462], ["O", 0.0767, 0.0848, 0.8879], ["O", 0.1313, 0.7875, 0.8171], ["Ge", 0.1836, 0.3422, 0.6363], ["Ge", 0.6213, 0.6481, 0.8414], ["Ga", 0.1444, 0.04, 0.8569], ["Ge", 0.4621, 0.6036, 0.6209], ["O", 0.8201, 0.1574, 0.9658], ["O", 0.2335, 0.2228, 0.6502], ["O", 0.3748, 0.6727, 0.5994], ["O", 0.6652, 0.8545, 0.9653], ["O", 0.1916, 0.5543, 0.8148], ["O", 0.1702, 0.462, 0.9242], ["O", 0.1593, 0.9342, 0.6461], ["O", 0.9596, 0.5681, 0.8586], ["Ge", 0.3408, 0.008, 0.9528], ["O", 0.2858, 0.4302, 0.8591], ["Ge", 0.8668, 0.825, 0.9426], ["O", 0.5841, 0.9301, 0.752], ["O", 0.6618, 0.7077, 0.8756], ["O", 0.1184, 0.2878, 0.7199], ["Ge", 0.9306, 0.4786, 0.6361], ["O", 0.0832, 0.9179, 0.7725], ["Ge", 0.509, 0.0199, 0.6357], ["O", 0.9901, 0.9946, 0.5978], ["O", 0.9869, 0.833, 0.9178], ["O", 0.5086, 0.0158, 0.5994], ["O", 0.6819, 0.848, 0.5988], ["O", 0.0177, 0.9775, 0.83], ["O", 0.8224, 0.5569, 0.6441], ["Ge", 0.907, 0.8109, 0.7488], ["O", 0.3246, 0.6584, 0.9676], ["Ge", 0.8365, 0.3982, 0.8444], ["Ge", 0.0546, 0.5265, 0.9305], ["Ge", 0.947, 0.277, 0.7188], ["O", 0.2707, 0.6964, 0.8612], ["O", 0.7546, 0.6923, 0.8162], ["O", 0.9147, 0.2291, 0.9053], ["O", 0.9561, 0.4439, 0.7204], ["Ge", 0.571, 0.5962, 0.9045], ["O", 0.8542, 0.1602, 0.7477], ["O", 0.4776, 0.5087, 0.9657], ["O", 0.2738, 0.4984, 0.7614], ["Ge", 0.1904, 0.794, 0.6351], ["O", 0.5499, 0.4596, 0.8417], ["O", 0.3326, 0.1782, 0.8556], ["O", 0.3088, 0.0032, 0.9178], ["Ge", 0.1526, 0.5252, 0.7802], ["O", 0.8145, 0.9482, 0.9228], ["O", 0.4915, 0.6899, 0.8292], ["O", 0.3278, 0.5129, 0.6452], ["O", 0.167, 0.7037, 0.9175], ["Ge", 0.463, 0.3029, 0.7584], ["O", 0.8285, 0.6815, 0.5969], ["Ga", 0.775, 0.5079, 0.9432], ["Ge", 0.3149, 0.5854, 0.8416], ["O", 0.0355, 0.3355, 0.652], ["O", 0.3681, 0.8457, 0.6447], ["O", 0.913, 0.2979, 0.8321], ["O", 0.8397, 0.1611, 0.6937], ["O", 0.4564, 0.1446, 0.6464], ["O", 0.9646, 0.4124, 0.7773], ["O", 0.8452, 0.9105, 0.7743], ["Ge", 0.7411, 0.1668, 0.8897], ["O", 0.6691, 0.3575, 0.9659], ["O", 0.9725, 0.9704, 0.9663], ["O", 0.6208, 0.6334, 0.638], ["O", 0.8803, 0.4739, 0.9182], ["O", 0.8553, 0.6804, 0.9673], ["O", 0.4326, 0.3918, 0.7301], ["Ge", 0.5558, 0.0588, 0.7702], ["O", 0.6958, 0.1328, 0.795], ["O", 0.1866, 0.8566, 0.9676], ["O", 0.8371, 0.1489, 0.5988], ["O", 0.495, 0.4925, 0.597], ["Ge", 0.7645, 0.9694, 0.7467], ["O", 0.1448, 0.8637, 0.8709], ["Ge", 0.7272, 0.5432, 0.796], ["O", 0.7971, 0.3083, 0.6478], ["Ge", 0.1473, 0.8468, 0.908], ["O", 0.1701, 0.3333, 0.5999], ["O", 0.0041, 0.5179, 0.9662], ["O", 0.3144, 0.1524, 0.5994], ["Ge", 0.1945, 0.8474, 0.7841], ["O", 0.4928, 0.0008, 0.9669], ["Ge", 0.2852, 0.1097, 0.6348], ["Ge", 0.4033, 0.3566, 0.8638], ["O", 0.7642, 0.0324, 0.871], ["O", 0.3445, 0.1603, 0.9669], ["O", 0.3812, 0.9597, 0.7855], ["Ge", 0.1267, 0.7164, 0.8495], ["O", 0.6664, 0.3789, 0.6004], ["O", 0.6276, 0.0673, 0.9186], ["O", 0.1953, 0.3509, 0.967], ["O", 0.1709, 0.8125, 0.5994], ["Ga", 0.9747, 0.5927, 0.7399], ["Ge", 0.7019, 0.5455, 0.6191], ["Ge", 0.2585, 0.3472, 0.7431], ["O", 0.7113, 0.2884, 0.8706], ["Ga", 0.015, 0.0294, 0.7957], ["O", 0.4483, 0.631, 0.9204], ["Ge", 0.8415, 0.9964, 0.6132], ["Ge", 0.3237, 0.5163, 0.9475], ["O", 0.1486, 0.6816, 0.7652], ["O", 0.9953, 0.757, 0.7252], ["O", 0.7674, 0.4269, 0.8139], ["O", 0.8055, 0.8612, 0.7253], ["O", 0.553, 0.4362, 0.7834], ["O", 0.0238, 0.203, 0.7922], ["O", 0.6606, 0.0273, 0.6494]]}, "structure_after_r2scan": {"lattice_angstrom": [[9.228, 5.328, 0.0], [-9.228, 5.328, 0.0], [0.0, 0.0, 48.479]], "sites_fractional": [["Si", 0.9947, 0.497, 0.5666], ["Si", 0.1671, 0.8281, 0.5658], ["Si", 0.0003, 0.998, 0.5638], ["Si", 0.1638, 0.3309, 0.5668], ["Si", 0.3391, 0.667, 0.5655], ["Si", 0.3285, 0.1618, 0.5657], ["Si", 0.4959, 0.4963, 0.5629], ["Si", 0.6672, 0.8346, 0.5638], ["Si", 0.5009, 0.0028, 0.566], ["Si", 0.6654, 0.3423, 0.5668], ["Si", 0.8326, 0.669, 0.5638], ["Si", 0.8327, 0.1648, 0.5652], ["C", 0.1671, 0.6618, 0.5535], ["C", 0.3321, 0.9975, 0.5528], ["C", 0.1657, 0.1669, 0.5525], ["C", 0.3298, 0.4972, 0.5523], ["C", 0.5009, 0.836, 0.5523], ["C", 0.4957, 0.3295, 0.5523], ["C", 0.6633, 0.6656, 0.5514], ["C", 0.8334, 0.9994, 0.5511], ["C", 0.6676, 0.1719, 0.5539], ["C", 0.8332, 0.5018, 0.5521], ["C", 0.0026, 0.8326, 0.5521], ["C", 0.9989, 0.3327, 0.5533], ["Si", 0.1667, 0.6654, 0.514], ["Si", 0.333, 0.9994, 0.5138], ["Si", 0.1666, 0.1671, 0.5136], ["Si", 0.3319, 0.4991, 0.5134], ["Si", 0.5, 0.834, 0.5134], ["Si", 0.4992, 0.332, 0.5134], ["Si", 0.666, 0.6666, 0.5129], ["Si", 0.8332, 1.0, 0.5129], ["Si", 0.667, 0.1683, 0.5142], ["Si", 0.8334, 0.4999, 0.5135], ["Si", 0.0009, 0.8331, 0.5133], ["Si", 1.0, 0.3333, 0.514], ["C", 0.1667, 0.5, 0.5005], ["C", 0.3333, 0.8333, 0.5005], ["C", 0.1667, 1.0, 0.5005], ["C", 0.3333, 0.3333, 0.5005], ["C", 0.5, 0.6667, 0.5005], ["C", 0.5, 0.1667, 0.5005], ["C", 0.6667, 0.5, 0.5005], ["C", 0.8333, 0.8333, 0.5005], ["C", 0.6667, 1.0, 0.5005], ["C", 0.8333, 0.3333, 0.5005], ["C", 0.0, 0.6667, 0.5005], ["C", 0.0, 0.1667, 0.5005], ["Si", 0.1667, 0.5, 0.4614], ["Si", 0.3333, 0.8333, 0.4614], ["Si", 0.1667, 1.0, 0.4614], ["Si", 0.3333, 0.3333, 0.4614], ["Si", 0.5, 0.6667, 0.4614], ["Si", 0.5, 0.1667, 0.4614], ["Si", 0.6667, 0.5, 0.4614], ["Si", 0.8333, 0.8333, 0.4614], ["Si", 0.6667, 1.0, 0.4614], ["Si", 0.8333, 0.3333, 0.4614], ["Si", 0.0, 0.6667, 0.4614], ["Si", 0.0, 0.1667, 0.4614], ["C", 0.1667, 0.6667, 0.4484], ["C", 0.3333, 0.0, 0.4484], ["C", 0.1667, 0.1667, 0.4484], ["C", 0.3333, 0.5, 0.4484], ["C", 0.5, 0.8333, 0.4484], ["C", 0.5, 0.3333, 0.4484], ["C", 0.6667, 0.6667, 0.4484], ["C", 0.8333, 0.0, 0.4484], ["C", 0.6667, 0.1667, 0.4484], ["C", 0.8333, 0.5, 0.4484], ["C", 0.0, 0.8333, 0.4484], ["C", 0.0, 0.3333, 0.4484], ["Si", 0.1667, 0.6667, 0.4095], ["Si", 0.3333, 0.0, 0.4095], ["Si", 0.1667, 0.1667, 0.4095], ["Si", 0.3333, 0.5, 0.4095], ["Si", 0.5, 0.8333, 0.4095], ["Si", 0.5, 0.3333, 0.4095], ["Si", 0.6667, 0.6667, 0.4095], ["Si", 0.8333, 0.0, 0.4095], ["Si", 0.6667, 0.1667, 0.4095], ["Si", 0.8333, 0.5, 0.4095], ["Si", 0.0, 0.8333, 0.4095], ["Si", 0.0, 0.3333, 0.4095], ["C", 1.0, 0.5, 0.3966], ["C", 0.1667, 0.8333, 0.3966], ["C", 0.0, 0.0, 0.3966], ["C", 0.1667, 0.3333, 0.3966], ["C", 0.3333, 0.6667, 0.3966], ["C", 0.3333, 0.1667, 0.3966], ["C", 0.5, 0.5, 0.3966], ["C", 0.6667, 0.8333, 0.3966], ["C", 0.5, 1.0, 0.3966], ["C", 0.6667, 0.3333, 0.3966], ["C", 0.8333, 0.6667, 0.3966], ["C", 0.8333, 0.1667, 0.3966], ["Si", 1.0, 0.5, 0.3575], ["Si", 0.1667, 0.8333, 0.3575], ["Si", 0.0, 0.0, 0.3575], ["Si", 0.1667, 0.3333, 0.3575], ["Si", 0.3333, 0.6667, 0.3575], ["Si", 0.3333, 0.1667, 0.3575], ["Si", 0.5, 0.5, 0.3575], ["Si", 0.6667, 0.8333, 0.3575], ["Si", 0.5, 1.0, 0.3575], ["Si", 0.6667, 0.3333, 0.3575], ["Si", 0.8333, 0.6667, 0.3575], ["Si", 0.8333, 0.1667, 0.3575], ["C", 0.1667, 0.6667, 0.3445], ["C", 0.3333, 0.0, 0.3445], ["C", 0.1667, 0.1667, 0.3445], ["C", 0.3333, 0.5, 0.3445], ["C", 0.5, 0.8333, 0.3445], ["C", 0.5, 0.3333, 0.3445], ["C", 0.6667, 0.6667, 0.3445], ["C", 0.8333, 0.0, 0.3445], ["C", 0.6667, 0.1667, 0.3445], ["C", 0.8333, 0.5, 0.3445], ["C", 0.0, 0.8333, 0.3445], ["C", 0.0, 0.3333, 0.3445], ["H", 0.1667, 0.6667, 0.3225], ["H", 0.3333, 0.0, 0.3225], ["H", 0.1667, 0.1667, 0.3225], ["H", 0.3333, 0.5, 0.3225], ["H", 0.5, 0.8333, 0.3225], ["H", 0.5, 0.3333, 0.3225], ["H", 0.6667, 0.6667, 0.3225], ["H", 0.8333, 0.0, 0.3225], ["H", 0.6667, 0.1667, 0.3225], ["H", 0.8333, 0.5, 0.3225], ["H", 0.0, 0.8333, 0.3225], ["H", 0.0, 0.3333, 0.3225], ["Si", 0.002, 0.5015, 0.9998], ["Si", 0.1683, 0.8346, 0.0012], ["Si", 0.9953, 0.9942, 0.9997], ["Si", 0.1709, 0.3343, 0.9999], ["Si", 0.3304, 0.6636, 0.0005], ["Si", 0.3338, 0.1674, 0.0003], ["Si", 0.4943, 0.4997, 0.9989], ["Si", 0.6646, 0.8354, 0.0001], ["Si", 0.4992, 0.0002, 0.0014], ["Si", 0.6655, 0.3369, 0.9993], ["Si", 0.8379, 0.6684, 0.0018], ["Si", 0.8324, 0.1656, 0.9996], ["C", 0.1662, 0.6672, 0.0132], ["C", 0.3341, 0.0013, 0.014], ["C", 0.1638, 0.163, 0.012], ["C", 0.333, 0.5006, 0.0142], ["C", 0.4984, 0.8327, 0.0129], ["C", 0.4988, 0.3352, 0.0125], ["C", 0.6669, 0.6676, 0.0114], ["C", 0.832, 0.9998, 0.0129], ["C", 0.667, 0.1688, 0.0123], ["C", 0.8342, 0.5, 0.013], ["C", 0.0018, 0.834, 0.0138], ["C", 0.0003, 0.3328, 0.0117], ["Si", 0.1664, 0.6665, 0.052], ["Si", 0.3335, 0.0003, 0.0524], ["Si", 0.1659, 0.1657, 0.0515], ["Si", 0.3333, 0.4999, 0.0522], ["Si", 0.4997, 0.8329, 0.052], ["Si", 0.4995, 0.3338, 0.0516], ["Si", 0.6661, 0.6666, 0.0515], ["Si", 0.8332, 0.0001, 0.0519], ["Si", 0.6668, 0.1673, 0.0517], ["Si", 0.8335, 0.4997, 0.052], ["Si", 0.0006, 0.8337, 0.0524], ["Si", 1.0, 0.3332, 0.0514], ["C", 0.1667, 0.5, 0.0648], ["C", 0.3333, 0.8333, 0.0648], ["C", 0.1667, 1.0, 0.0648], ["C", 0.3333, 0.3333, 0.0648], ["C", 0.5, 0.6667, 0.0648], ["C", 0.5, 0.1667, 0.0648], ["C", 0.6667, 0.5, 0.0648], ["C", 0.8333, 0.8333, 0.0648], ["C", 0.6667, 1.0, 0.0648], ["C", 0.8333, 0.3333, 0.0648], ["C", 0.0, 0.6667, 0.0648], ["C", 0.0, 0.1667, 0.0648], ["Si", 0.1667, 0.5, 0.1039], ["Si", 0.3333, 0.8333, 0.1039], ["Si", 0.1667, 1.0, 0.1039], ["Si", 0.3333, 0.3333, 0.1039], ["Si", 0.5, 0.6667, 0.1039], ["Si", 0.5, 0.1667, 0.1039], ["Si", 0.6667, 0.5, 0.1039], ["Si", 0.8333, 0.8333, 0.1039], ["Si", 0.6667, 1.0, 0.1039], ["Si", 0.8333, 0.3333, 0.1039], ["Si", 0.0, 0.6667, 0.1039], ["Si", 0.0, 0.1667, 0.1039], ["C", 0.1667, 0.6667, 0.1169], ["C", 0.3333, 0.0, 0.1169], ["C", 0.1667, 0.1667, 0.1169], ["C", 0.3333, 0.5, 0.1169], ["C", 0.5, 0.8333, 0.1169], ["C", 0.5, 0.3333, 0.1169], ["C", 0.6667, 0.6667, 0.1169], ["C", 0.8333, 0.0, 0.1169], ["C", 0.6667, 0.1667, 0.1169], ["C", 0.8333, 0.5, 0.1169], ["C", 0.0, 0.8333, 0.1169], ["C", 0.0, 0.3333, 0.1169], ["Si", 0.1667, 0.6667, 0.1558], ["Si", 0.3333, 0.0, 0.1558], ["Si", 0.1667, 0.1667, 0.1558], ["Si", 0.3333, 0.5, 0.1558], ["Si", 0.5, 0.8333, 0.1558], ["Si", 0.5, 0.3333, 0.1558], ["Si", 0.6667, 0.6667, 0.1558], ["Si", 0.8333, 0.0, 0.1558], ["Si", 0.6667, 0.1667, 0.1558], ["Si", 0.8333, 0.5, 0.1558], ["Si", 0.0, 0.8333, 0.1558], ["Si", 0.0, 0.3333, 0.1558], ["C", 1.0, 0.5, 0.1687], ["C", 0.1667, 0.8333, 0.1687], ["C", 0.0, 0.0, 0.1687], ["C", 0.1667, 0.3333, 0.1687], ["C", 0.3333, 0.6667, 0.1687], ["C", 0.3333, 0.1667, 0.1687], ["C", 0.5, 0.5, 0.1687], ["C", 0.6667, 0.8333, 0.1687], ["C", 0.5, 1.0, 0.1687], ["C", 0.6667, 0.3333, 0.1687], ["C", 0.8333, 0.6667, 0.1687], ["C", 0.8333, 0.1667, 0.1687], ["Si", 1.0, 0.5, 0.2077], ["Si", 0.1667, 0.8333, 0.2077], ["Si", 0.0, 0.0, 0.2077], ["Si", 0.1667, 0.3333, 0.2077], ["Si", 0.3333, 0.6667, 0.2077], ["Si", 0.3333, 0.1667, 0.2077], ["Si", 0.5, 0.5, 0.2077], ["Si", 0.6667, 0.8333, 0.2077], ["Si", 0.5, 1.0, 0.2077], ["Si", 0.6667, 0.3333, 0.2077], ["Si", 0.8333, 0.6667, 0.2077], ["Si", 0.8333, 0.1667, 0.2077], ["C", 0.1667, 0.6667, 0.2208], ["C", 0.3333, 0.0, 0.2208], ["C", 0.1667, 0.1667, 0.2208], ["C", 0.3333, 0.5, 0.2208], ["C", 0.5, 0.8333, 0.2208], ["C", 0.5, 0.3333, 0.2208], ["C", 0.6667, 0.6667, 0.2208], ["C", 0.8333, 0.0, 0.2208], ["C", 0.6667, 0.1667, 0.2208], ["C", 0.8333, 0.5, 0.2208], ["C", 0.0, 0.8333, 0.2208], ["C", 0.0, 0.3333, 0.2208], ["H", 0.1667, 0.6667, 0.2428], ["H", 0.3333, 0.0, 0.2428], ["H", 0.1667, 0.1667, 0.2428], ["H", 0.3333, 0.5, 0.2428], ["H", 0.5, 0.8333, 0.2428], ["H", 0.5, 0.3333, 0.2428], ["H", 0.6667, 0.6667, 0.2428], ["H", 0.8333, 0.0, 0.2428], ["H", 0.6667, 0.1667, 0.2428], ["H", 0.8333, 0.5, 0.2428], ["H", 0.0, 0.8333, 0.2428], ["H", 0.0, 0.3333, 0.2428], ["O", 0.4899, 0.3972, 0.9007], ["O", 0.9786, 0.485, 0.6002], ["Ge", 0.8946, 0.041, 0.8898], ["O", 0.8224, 0.5889, 0.7692], ["O", 0.0758, 0.6222, 0.649], ["Ge", 0.8431, 0.1693, 0.6561], ["Ge", 0.8817, 0.2101, 0.8042], ["O", 0.7266, 0.6343, 0.9278], ["O", 0.2408, 0.1674, 0.7698], ["O", 0.515, 0.1315, 0.7607], ["Ge", 0.7155, 0.0039, 0.9446], ["O", 0.8938, 0.0372, 0.6458], ["O", 0.0396, 0.0377, 0.8776], ["O", 0.0951, 0.6892, 0.8156], ["Ge", 0.1794, 0.3362, 0.6371], ["Ge", 0.6093, 0.6196, 0.8439], ["Ga", 0.158, 0.0157, 0.8542], ["Ge", 0.4527, 0.6046, 0.6211], ["O", 0.8235, 0.1532, 0.9653], ["O", 0.2465, 0.2283, 0.6499], ["O", 0.3686, 0.672, 0.5991], ["O", 0.6641, 0.8468, 0.9653], ["O", 0.2064, 0.4902, 0.8112], ["O", 0.168, 0.4478, 0.924], ["O", 0.1585, 0.9348, 0.6457], ["O", 0.9215, 0.5488, 0.8606], ["Ge", 0.3394, 0.0029, 0.9532], ["O", 0.2753, 0.3855, 0.8613], ["Ge", 0.8745, 0.8191, 0.9429], ["O", 0.5957, 0.8928, 0.7583], ["O", 0.6654, 0.6893, 0.877], ["O", 0.112, 0.2123, 0.7161], ["Ge", 0.9133, 0.4824, 0.6339], ["O", 0.0954, 0.8602, 0.7681], ["Ge", 0.5045, 0.0133, 0.6352], ["O", 0.9902, 0.9926, 0.5974], ["O", 0.9942, 0.8335, 0.917], ["O", 0.5045, 0.0096, 0.5992], ["O", 0.6783, 0.8447, 0.5982], ["O", 0.1238, 0.9625, 0.8194], ["O", 0.7951, 0.5431, 0.6443], ["Ge", 0.903, 0.7582, 0.751], ["O", 0.3206, 0.6511, 0.967], ["Ge", 0.8123, 0.3749, 0.8468], ["Ge", 0.051, 0.5097, 0.9309], ["Ge", 0.9527, 0.2276, 0.7167], ["O", 0.2236, 0.6239, 0.8615], ["O", 0.731, 0.6608, 0.8166], ["O", 0.9096, 0.2075, 0.9014], ["O", 0.0135, 0.4091, 0.725], ["Ge", 0.5741, 0.5858, 0.9068], ["O", 0.8695, 0.1182, 0.7468], ["O", 0.4778, 0.5043, 0.9654], ["O", 0.2521, 0.4357, 0.7575], ["Ge", 0.1847, 0.7922, 0.6343], ["O", 0.5447, 0.4317, 0.8449], ["O", 0.3397, 0.1501, 0.8638], ["O", 0.3106, 0.9886, 0.9177], ["Ge", 0.1383, 0.4658, 0.7786], ["O", 0.8159, 0.9367, 0.9224], ["O", 0.4743, 0.6581, 0.8343], ["O", 0.3169, 0.5119, 0.645], ["O", 0.1611, 0.6844, 0.9164], ["Ge", 0.4411, 0.2436, 0.7639], ["O", 0.8236, 0.6775, 0.597], ["Ga", 0.7832, 0.501, 0.9446], ["Ge", 0.2943, 0.534, 0.8427], ["O", 0.0391, 0.3114, 0.6583], ["O", 0.3612, 0.8392, 0.6443], ["O", 0.9067, 0.2862, 0.8376], ["O", 0.8195, 0.144, 0.6932], ["O", 0.4563, 0.1406, 0.646], ["O", 0.9505, 0.3579, 0.7806], ["O", 0.8863, 0.8969, 0.7744], ["Ge", 0.7274, 0.1428, 0.8898], ["O", 0.6671, 0.3508, 0.9659], ["O", 0.9729, 0.9666, 0.9661], ["O", 0.612, 0.638, 0.638], ["O", 0.8771, 0.4571, 0.9183], ["O", 0.8629, 0.6767, 0.9674], ["O", 0.4149, 0.3119, 0.7325], ["Ge", 0.5478, 0.0025, 0.7777], ["O", 0.6913, 0.0917, 0.8011], ["O", 0.184, 0.8511, 0.9672], ["O", 0.8361, 0.1443, 0.5988], ["O", 0.4945, 0.4947, 0.5974], ["Ge", 0.7733, 0.9301, 0.7499], ["O", 0.1456, 0.8369, 0.8703], ["Ge", 0.7073, 0.5092, 0.7975], ["O", 0.8076, 0.3081, 0.6466], ["Ge", 0.1493, 0.8326, 0.9083], ["O", 0.1634, 0.3307, 0.6007], ["O", 0.9977, 0.5104, 0.966], ["O", 0.3155, 0.1529, 0.599], ["Ge", 0.1858, 0.7886, 0.7866], ["O", 0.491, 0.9967, 0.9668], ["Ge", 0.2872, 0.1089, 0.634], ["Ge", 0.4045, 0.3301, 0.8687], ["O", 0.7371, 0.0028, 0.8703], ["O", 0.3407, 0.1553, 0.9663], ["O", 0.3739, 0.8858, 0.7921], ["Ge", 0.0992, 0.6737, 0.8513], ["O", 0.6634, 0.3786, 0.5998], ["O", 0.6253, 0.0507, 0.9196], ["O", 0.1953, 0.3437, 0.9671], ["O", 0.167, 0.8122, 0.599], ["Ga", 0.0126, 0.5668, 0.733], ["Ge", 0.685, 0.5437, 0.6178], ["Ge", 0.2432, 0.2864, 0.7409], ["O", 0.6851, 0.2587, 0.8718], ["Ga", 0.0647, 0.028, 0.7914], ["O", 0.4446, 0.6187, 0.92], ["Ge", 0.8392, 0.9898, 0.6123], ["Ge", 0.3222, 0.5079, 0.9481], ["O", 0.1489, 0.6305, 0.7643], ["O", 0.9685, 0.6964, 0.7232], ["O", 0.7473, 0.3905, 0.8148], ["O", 0.7837, 0.798, 0.7299], ["O", 0.5295, 0.3917, 0.7857], ["O", 0.0073, 0.1544, 0.8032], ["O", 0.6556, 0.0255, 0.6496]]}, "definitions": "The barrier for holes is the channel's valence edge less the insulator's, and that for electrons is the insulator's conduction edge less the channel's. By our own rule, the glass's valence edge passes over one filled level for every 20 anions, which in oxides usually puts it 0.2 to 0.7 eV under the highest, and with nitrogen can put it further. Its conduction edge passes over up to as many empty levels that are spread over fewer than ten atoms.", "run_times": ["r²SCAN and HSE06 on the channel's crystal (8 atoms): 8 s on 16 vCPUs (Intel Xeon).", "melt, quench and vibrations of the glass with PET-MAD, 6 runs (115 atoms): 2,161 to 2,364 s each on 4 vCPUs (AMD EPYC).", "r²SCAN relaxation of the glass in the DFT code, 6 runs (115 atoms): 174 to 769 s each on 16 vCPUs (AMD EPYC, Intel Xeon).", "levels of the glass in the DFT code, once with HSE06 and twice with dielectric-dependent PBE0, 6 runs (115 atoms): 509 to 985 s each on 16 vCPUs (AMD EPYC, Intel Xeon).", "melt and quench of the insulator on the channel with PET-MAD, 10 runs (289 atoms): 1,034 to 2,108 s each on 16 vCPUs (AMD EPYC, Intel Xeon).", "r²SCAN relaxation of the stack in the DFT code, 10 runs (385 atoms): 196 to 466 s each on 16 vCPUs (AMD EPYC, Intel Xeon)."]}